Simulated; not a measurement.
{"material": "amorphous Y₀.₉Ti₀.₁O₀.₉₄N₀.₄ on monolayer WSe₂", "family": "amorphous insulators on monolayer channels", "design": {"channel": "WSe2", "host": "Y", "guest": "Ti", "share": 0.1, "nitrogen": 0.3}, "what": "one periodic stack of amorphous Y₀.₉Ti₀.₁O₀.₉₄N₀.₄ and monolayer WSe₂, with two interfaces", "formula": "Ti5W12Y45H8N21O50Se24", "method": "A stack is periodic, with one perfect trigonal prismatic sheet of 12 formula units between the two faces of a film of the insulator. The film was melted and quenched alone by the learned potential PET-MAD, with every mass set to 25 u, and four hydrogens on each face, which extra anions balance (two H₂O in an oxide). Restraints kept it within 21 Å, the anions apart, and each hydrogen on an anion near its face. That potential, with D3's dispersion, laid the sheet on the film and set the stack's height. Then r²SCAN+rVV10 relaxed its atoms for up to about eight steps at Γ, and r²SCAN at one other k-point lined up the sheet and the film's middle by the potentials at their atoms. The insulator's edges are medians over 6 cells of the glass alone, which PET-MAD quenched and r²SCAN relaxed. They are from PBE0 with 1/ε∞ of exact exchange, in one snapshot of PET-MAD's zero-point and 300 K vibrations. The sheet is cut from the 2H crystal, as r²SCAN+rVV10 relaxes that. Its edges are the free sheet's in HSE06, each moved as spin–orbit coupling moves r²SCAN's. The code is our DFT code, but for the crystal, the spin–orbit shifts and the glass's ε∞, which are VASP's.", "check_against_measurements": {"summary": "This method failed its check, against 20 barriers for holes by photoemission on MoS₂ and WS₂ of one or more layers. A change of insulator was 1.31 eV off (root mean square), where 0.5 was allowed and predicting no change gives 1.28. The values were 1.0 eV off, and the worst, one each of TiO₂ and ZnO, 2.5 eV. Three changes of channel on silica were 0.95 eV off, against 0.57. Six conduction edges by internal photoemission were from 0.4 eV too low to 1.4 eV too high. These figures are from before hydrogen was tethered to the anions in the melt. The channel's gap, which the barrier for electrons subtracts, is unchecked, as are the density, the permittivity and the bonds.", "properties": {}}, "caveats": ["The barriers rest on the dipoles of the film's faces, which the potential and the assumed amount of hydrogen set, and the standard errors leave that out. The potential feels no long-range field, and nothing keeps a film unpolarised. So a stack's barriers are for the film's middle, between faces whose own can differ by 2 eV. An insulator that is grown on a sheet may meet it quite differently, and its screening of the sheet's gap isn't included.", "A stack has a gap if r²SCAN gives it over 0.3 eV at its one k-point. The others are averaged in, and the mean is unsound if they are the majority.", "By our own rule, a cell is partly crystallised if its cations' strongest Bragg peak is over half a perfect crystal's. Glassy ones have 0.15 to 0.4 of it, and some lie between.", "The hybrid's gaps of these glasses can miss those of real films by about 2 eV either way. Silica's is 9.9 eV against a measured 8.9 (Afanas'ev and Stesmans, 2000).", "The quick quench leaves defects in some films, such as molecules of water, or silicon with under four anions."], "this_stack": {"electron_barrier_ev": 2.23, "hole_barrier_ev": 0.041, "r2scan_gap_at_one_k_point_ev": 0.625}, "mean_of_all_stacks": {"electron_barrier_ev": 2.295, "hole_barrier_ev": -0.026, "percent_with_a_gap": 100.0}, "partly_crystallised": false, "strongest_bragg_peak_of_the_cations": 0.28, "closest_pair_across_without_hydrogen": {"atoms": "Se–O", "angstrom": 3.06}, "hydrogens_on_no_anion": 0, "oxygens_with_two_or_more_hydrogens": 0, "quench_ps": 14.7, "structure_from_learned_potential": {"lattice_angstrom": [[11.424, 0.0, 0.0], [-5.712, 9.894, 0.0], [0.0, 0.0, 24.988]], "sites_fractional": [["W", 0.2021, 0.6764, 0.0627], ["Se", 0.8706, 0.3448, 0.9962], ["Se", 0.8683, 0.3436, 0.1272], ["W", 0.3661, 0.0074, 0.0623], ["Se", 0.0366, 0.6782, 0.9959], ["Se", 0.0358, 0.6771, 0.1295], ["W", 0.2011, 0.1761, 0.0624], ["Se", 0.8699, 0.8441, 0.9963], ["Se", 0.8699, 0.8446, 0.1296], ["W", 0.368, 0.5112, 0.063], ["Se", 0.0356, 0.1767, 0.9958], ["Se", 0.0351, 0.1764, 0.1292], ["W", 0.5353, 0.8451, 0.063], ["Se", 0.2025, 0.5098, 0.9956], ["Se", 0.2005, 0.5089, 0.1297], ["W", 0.5369, 0.3436, 0.0622], ["Se", 0.2017, 0.0106, 0.9961], ["Se", 0.2021, 0.0109, 0.1293], ["W", 0.7031, 0.6779, 0.063], ["Se", 0.3697, 0.3449, 0.9964], ["Se", 0.3708, 0.3437, 0.1271], ["W", 0.8688, 0.0107, 0.0625], ["Se", 0.5346, 0.6776, 0.9975], ["Se", 0.5359, 0.678, 0.1296], ["W", 0.7015, 0.175, 0.0618], ["Se", 0.3678, 0.8419, 0.9953], ["Se", 0.3675, 0.8431, 0.1296], ["W", 0.8702, 0.5122, 0.0624], ["Se", 0.5328, 0.1746, 0.9965], ["Se", 0.5337, 0.1745, 0.1277], ["W", 0.0365, 0.8442, 0.0629], ["Se", 0.7028, 0.5103, 0.9968], ["Se", 0.7031, 0.5109, 0.1287], ["W", 0.0366, 0.3432, 0.0624], ["Se", 0.7022, 0.009, 0.9951], ["Se", 0.7029, 0.0115, 0.1294], ["O", 0.8993, 0.6622, 0.6819], ["O", 0.9889, 0.2693, 0.4623], ["N", 0.9394, 0.2986, 0.2569], ["Y", 0.2967, 0.5924, 0.3765], ["Y", 0.5189, 0.8677, 0.7629], ["Y", 0.1893, 0.7761, 0.8358], ["O", 0.4773, 0.0254, 0.7883], ["Y", 0.7066, 0.4883, 0.5074], ["O", 0.3467, 0.0659, 0.3132], ["O", 0.796, 0.0847, 0.7447], ["O", 0.3089, 0.0135, 0.4852], ["Y", 0.9328, 0.8336, 0.3109], ["O", 0.8362, 0.7245, 0.5016], ["O", 0.5301, 0.4493, 0.6926], ["N", 0.864, 0.4553, 0.4655], ["Y", 0.3716, 0.785, 0.6193], ["Y", 0.6014, 0.6428, 0.8027], ["Ti", 0.6238, 0.907, 0.5382], ["Y", 0.5482, 0.7792, 0.2763], ["Y", 0.7274, 0.4826, 0.7275], ["O", 0.552, 0.4115, 0.7942], ["N", 0.5574, 0.8059, 0.4775], ["Y", 0.0121, 0.1937, 0.7116], ["Y", 0.2907, 0.2287, 0.318], ["O", 0.1493, 0.3114, 0.7753], ["Y", 0.294, 0.993, 0.3939], ["Y", 0.5625, 0.1246, 0.6227], ["N", 0.076, 0.5562, 0.3413], ["N", 0.5693, 0.1066, 0.4334], ["O", 0.3718, 0.1208, 0.654], ["Y", 0.2202, 0.432, 0.6147], ["Ti", 0.0341, 0.7116, 0.6295], ["O", 0.3987, 0.5468, 0.7689], ["O", 0.0441, 0.3959, 0.6883], ["O", 0.7657, 0.1419, 0.6114], ["N", 0.3364, 0.8141, 0.392], ["N", 0.6888, 0.6607, 0.8884], ["N", 0.5316, 0.48, 0.4608], ["Y", 0.5715, 0.186, 0.3087], ["O", 0.3133, 0.6527, 0.2751], ["Y", 0.7995, 0.2598, 0.4222], ["O", 0.691, 0.2825, 0.8861], ["N", 0.9696, 0.9767, 0.809], ["O", 0.8055, 0.9495, 0.5273], ["Y", 0.8872, 0.4621, 0.2843], ["N", 0.9445, 0.002, 0.6621], ["Y", 0.3239, 0.7855, 0.4815], ["O", 0.3375, 0.6097, 0.6694], ["N", 0.3663, 0.4072, 0.5666], ["O", 0.1001, 0.8385, 0.3636], ["O", 0.2065, 0.7992, 0.66], ["Y", 0.3436, 0.2579, 0.4934], ["O", 0.1444, 0.9264, 0.8752], ["O", 0.26, 0.1784, 0.4094], ["O", 0.0285, 0.3472, 0.573], ["O", 0.3127, 0.1374, 0.7787], ["O", 0.8139, 0.0607, 0.3876], ["O", 0.1334, 0.4972, 0.8356], ["Y", 0.9715, 0.1556, 0.5341], ["Y", 0.8086, 0.7836, 0.5817], ["Ti", 0.4952, 0.0967, 0.5009], ["N", 0.6724, 0.7822, 0.7205], ["Y", 0.9098, 0.7686, 0.8599], ["Y", 0.3154, 0.9692, 0.7242], ["O", 0.2969, 0.754, 0.7684], ["Y", 0.051, 0.156, 0.4015], ["Y", 0.9074, 0.8382, 0.7286], ["O", 0.0319, 0.0651, 0.321], ["O", 0.5063, 0.351, 0.3253], ["Y", 0.0569, 0.4979, 0.5086], ["O", 0.804, 0.6679, 0.7864], ["Y", 0.1633, 0.4296, 0.2725], ["Y", 0.2151, 0.5412, 0.7464], ["Y", 0.8993, 0.4148, 0.8503], ["Y", 0.5575, 0.2313, 0.8159], ["N", 0.5955, 0.7967, 0.5985], ["Y", 0.4411, 0.5832, 0.5095], ["Y", 0.1925, 0.7558, 0.3027], ["O", 0.7723, 0.8638, 0.2721], ["O", 0.5082, 0.9524, 0.6803], ["Y", 0.8135, 0.0322, 0.8248], ["Y", 0.773, 0.8232, 0.4427], ["O", 0.9783, 0.5579, 0.588], ["Y", 0.5851, 0.5309, 0.374], ["O", 0.2708, 0.6301, 0.56], ["Y", 0.5398, 0.6322, 0.6628], ["O", 0.6625, 0.569, 0.591], ["Y", 0.5671, 0.9209, 0.3891], ["O", 0.2621, 0.5651, 0.4617], ["O", 0.9882, 0.6327, 0.8589], ["N", 0.0328, 0.8453, 0.5912], ["O", 0.2161, 0.2707, 0.6727], ["Y", 0.9776, 0.6332, 0.4057], ["Ti", 0.1231, 0.3264, 0.8458], ["O", 0.8094, 0.6863, 0.3787], ["N", 0.1428, 0.1196, 0.5392], ["Ti", 0.1535, 0.0465, 0.8248], ["Y", 0.359, 0.3384, 0.7487], ["Y", 0.4995, 0.3563, 0.6135], ["Y", 0.8869, 0.3635, 0.6306], ["N", 0.6753, 0.3319, 0.2383], ["N", 0.4883, 0.9642, 0.5516], ["O", 0.7667, 0.3575, 0.7831], ["O", 0.1259, 0.8723, 0.7728], ["O", 0.9825, 0.9655, 0.4425], ["O", 0.6885, 0.3346, 0.6567], ["N", 0.6032, 0.9899, 0.3017], ["Y", 0.7311, 0.9694, 0.6654], ["Y", 0.1572, 0.071, 0.6227], ["O", 0.9419, 0.2401, 0.8591], ["Y", 0.0771, 0.8999, 0.5033], ["N", 0.2056, 0.2233, 0.8671], ["N", 0.5315, 0.6966, 0.359], ["O", 0.7642, 0.3327, 0.3483], ["O", 0.1087, 0.7209, 0.479], ["O", 0.2099, 0.3683, 0.3473], ["O", 0.2595, 0.3162, 0.2427], ["N", 0.539, 0.2546, 0.5405], ["O", 0.9849, 0.6945, 0.2694], ["Y", 0.8327, 0.0722, 0.2969], ["O", 0.6237, 0.847, 0.8307], ["H", 0.2913, 0.3079, 0.2081], ["H", 0.6192, 0.3734, 0.2273], ["H", 0.6926, 0.2927, 0.2044], ["H", 0.9201, 0.2735, 0.2173], ["H", 0.6541, 0.705, 0.9142], ["H", 0.2505, 0.2273, 0.9029], ["H", 0.6652, 0.2515, 0.9224], ["H", 0.6606, 0.5682, 0.9043]]}, "structure_after_r2scan": {"lattice_angstrom": [[11.424, 0.0, 0.0], [-5.712, 9.894, 0.0], [0.0, 0.0, 24.988]], "sites_fractional": [["W", 0.2117, 0.6798, 0.0646], ["Se", 0.8802, 0.3486, 0.9967], ["Se", 0.8786, 0.3476, 0.1289], ["W", 0.375, 0.0113, 0.0641], ["Se", 0.0473, 0.6823, 0.9972], ["Se", 0.0454, 0.6811, 0.1314], ["W", 0.211, 0.1798, 0.064], ["Se", 0.8792, 0.8475, 0.9967], ["Se", 0.8789, 0.848, 0.1309], ["W", 0.378, 0.5148, 0.0646], ["Se", 0.0458, 0.1804, 0.9965], ["Se", 0.0452, 0.1804, 0.1313], ["W", 0.5453, 0.849, 0.0648], ["Se", 0.2123, 0.5139, 0.9971], ["Se", 0.2103, 0.5123, 0.1316], ["W", 0.5475, 0.3483, 0.0634], ["Se", 0.211, 0.0143, 0.9968], ["Se", 0.2106, 0.0139, 0.1316], ["W", 0.7122, 0.6816, 0.0637], ["Se", 0.379, 0.3484, 0.9973], ["Se", 0.3814, 0.3471, 0.1292], ["W", 0.8792, 0.0148, 0.0637], ["Se", 0.5436, 0.6822, 0.9986], ["Se", 0.5459, 0.6818, 0.1316], ["W", 0.7113, 0.1796, 0.0631], ["Se", 0.3776, 0.8462, 0.9973], ["Se", 0.3774, 0.847, 0.1318], ["W", 0.8799, 0.5159, 0.0636], ["Se", 0.5411, 0.1776, 0.9978], ["Se", 0.5429, 0.178, 0.1295], ["W", 0.046, 0.8481, 0.064], ["Se", 0.714, 0.515, 0.9971], ["Se", 0.7133, 0.5164, 0.1302], ["W", 0.046, 0.3465, 0.0637], ["Se", 0.7115, 0.0131, 0.9966], ["Se", 0.7136, 0.0161, 0.1312], ["O", 0.8918, 0.6566, 0.6788], ["O", 0.0001, 0.2879, 0.4582], ["N", 0.9425, 0.3126, 0.2572], ["Y", 0.3069, 0.6034, 0.377], ["Y", 0.5241, 0.8663, 0.7654], ["Y", 0.1698, 0.747, 0.8343], ["O", 0.4734, 0.0184, 0.7878], ["Y", 0.7107, 0.4957, 0.508], ["O", 0.3513, 0.0767, 0.3125], ["O", 0.7762, 0.0501, 0.7488], ["O", 0.3161, 0.017, 0.4843], ["Y", 0.9383, 0.8455, 0.311], ["O", 0.844, 0.7359, 0.5016], ["O", 0.5091, 0.4302, 0.6913], ["N", 0.8669, 0.4648, 0.4648], ["Y", 0.3667, 0.7755, 0.6192], ["Y", 0.58, 0.6181, 0.7994], ["Ti", 0.6254, 0.9073, 0.539], ["Y", 0.5529, 0.7899, 0.2765], ["Y", 0.7104, 0.4697, 0.7247], ["O", 0.5338, 0.3929, 0.7908], ["N", 0.5702, 0.8173, 0.4754], ["Y", 0.976, 0.185, 0.7005], ["Y", 0.2912, 0.237, 0.3163], ["O", 0.1095, 0.2793, 0.7691], ["Y", 0.3, 0.0045, 0.3939], ["Y", 0.5651, 0.1167, 0.6307], ["N", 0.0814, 0.5632, 0.3407], ["N", 0.5784, 0.1154, 0.4344], ["O", 0.3693, 0.1127, 0.6568], ["Y", 0.212, 0.4219, 0.6111], ["Ti", 0.0322, 0.7083, 0.6286], ["O", 0.3647, 0.5075, 0.7769], ["O", 0.0362, 0.4036, 0.6849], ["O", 0.7777, 0.1483, 0.6365], ["N", 0.3426, 0.8236, 0.3906], ["N", 0.6664, 0.6407, 0.8887], ["N", 0.5383, 0.4916, 0.4598], ["Y", 0.575, 0.1989, 0.3078], ["O", 0.3181, 0.6644, 0.2737], ["Y", 0.8044, 0.2744, 0.4196], ["O", 0.6839, 0.2687, 0.8841], ["N", 0.9552, 0.9454, 0.8146], ["O", 0.8087, 0.9591, 0.5397], ["Y", 0.8927, 0.4789, 0.2868], ["N", 0.9301, 0.9786, 0.6633], ["Y", 0.3253, 0.7936, 0.4804], ["O", 0.3328, 0.5958, 0.6673], ["N", 0.376, 0.4199, 0.5679], ["O", 0.102, 0.8508, 0.3665], ["O", 0.1998, 0.7828, 0.6621], ["Y", 0.3531, 0.2682, 0.4921], ["O", 0.1375, 0.9024, 0.8767], ["O", 0.2605, 0.1841, 0.4089], ["O", 0.0161, 0.3356, 0.5694], ["O", 0.2949, 0.1143, 0.7778], ["O", 0.8235, 0.0859, 0.3821], ["O", 0.1197, 0.487, 0.8302], ["Y", 0.9838, 0.153, 0.5245], ["Y", 0.8155, 0.7844, 0.5847], ["Ti", 0.5027, 0.1027, 0.5019], ["N", 0.6517, 0.7544, 0.7196], ["Y", 0.8877, 0.7409, 0.86], ["Y", 0.3067, 0.9508, 0.7261], ["O", 0.2974, 0.7462, 0.7694], ["Y", 0.0547, 0.1752, 0.3973], ["Y", 0.8948, 0.8229, 0.7304], ["O", 0.0375, 0.0758, 0.3184], ["O", 0.5059, 0.3623, 0.3218], ["Y", 0.0605, 0.4993, 0.5065], ["O", 0.7882, 0.6463, 0.7858], ["Y", 0.1638, 0.4446, 0.2753], ["Y", 0.2086, 0.5349, 0.7419], ["Y", 0.8866, 0.3962, 0.8444], ["Y", 0.5446, 0.2196, 0.8149], ["N", 0.58, 0.7799, 0.5946], ["Y", 0.4473, 0.5929, 0.5104], ["Y", 0.201, 0.7669, 0.3061], ["O", 0.7777, 0.8739, 0.27], ["O", 0.501, 0.9369, 0.6818], ["Y", 0.8127, 0.0182, 0.8282], ["Y", 0.7747, 0.8273, 0.4439], ["O", 0.9788, 0.5623, 0.5837], ["Y", 0.5915, 0.5396, 0.373], ["O", 0.2644, 0.628, 0.5585], ["Y", 0.531, 0.612, 0.655], ["O", 0.668, 0.5674, 0.592], ["Y", 0.5743, 0.9335, 0.3887], ["O", 0.2709, 0.577, 0.4606], ["O", 0.9693, 0.6083, 0.8619], ["N", 0.0397, 0.8462, 0.5898], ["O", 0.1916, 0.258, 0.6697], ["Y", 0.9779, 0.6419, 0.4075], ["Ti", 0.1149, 0.3169, 0.8386], ["O", 0.8148, 0.7012, 0.3797], ["N", 0.1582, 0.1282, 0.5428], ["Ti", 0.1397, 0.019, 0.8264], ["Y", 0.333, 0.3119, 0.7461], ["Y", 0.4958, 0.3439, 0.6118], ["Y", 0.884, 0.371, 0.6271], ["N", 0.6837, 0.3451, 0.2369], ["N", 0.4985, 0.9725, 0.555], ["O", 0.7495, 0.3413, 0.779], ["O", 0.1133, 0.8505, 0.7742], ["O", 0.9769, 0.999, 0.4526], ["O", 0.6813, 0.3347, 0.6531], ["N", 0.6082, 0.0022, 0.3005], ["Y", 0.715, 0.9411, 0.6656], ["Y", 0.1528, 0.0644, 0.6258], ["O", 0.9369, 0.2305, 0.8594], ["Y", 0.0834, 0.9114, 0.5031], ["N", 0.1961, 0.2126, 0.8618], ["N", 0.5393, 0.7066, 0.3576], ["O", 0.7599, 0.3548, 0.3492], ["O", 0.1133, 0.7304, 0.4774], ["O", 0.2112, 0.3751, 0.3483], ["O", 0.2705, 0.3403, 0.2414], ["N", 0.5432, 0.2637, 0.5363], ["O", 0.9921, 0.7079, 0.2705], ["Y", 0.8368, 0.0832, 0.2939], ["O", 0.6212, 0.8328, 0.8328], ["H", 0.3497, 0.3788, 0.2196], ["H", 0.6265, 0.3874, 0.227], ["H", 0.7024, 0.3103, 0.2026], ["H", 0.8912, 0.2824, 0.2217], ["H", 0.6284, 0.698, 0.9032], ["H", 0.2651, 0.2345, 0.8916], ["H", 0.6643, 0.2311, 0.9196], ["H", 0.6211, 0.552, 0.9091]]}, "definitions": "The barrier for holes is the channel's valence edge less the insulator's, and that for electrons is the insulator's conduction edge less the channel's. By our own rule, the glass's valence edge passes over one filled level for every 20 anions, which in oxides usually puts it 0.2 to 0.7 eV under the highest, and with nitrogen can put it further. Its conduction edge passes over up to as many empty levels that are spread over fewer than ten atoms.", "run_times": ["r²SCAN and HSE06 on the channel in our DFT code, 2 runs (3 to 12 atoms): 24 to 45 s each on 16 vCPUs (AMD EPYC, Intel Xeon).", "melt, quench and vibrations of the glass with PET-MAD, 6 runs (101 atoms): 1,977 to 2,449 s each on 4 vCPUs (AMD EPYC).", "r²SCAN relaxation of the glass in our DFT code, 6 runs (101 atoms): 224 to 475 s each on 16 vCPUs (AMD EPYC, Intel Xeon).", "levels of the glass in our DFT code, once with HSE06 and twice with dielectric-dependent PBE0, 6 runs (101 atoms): 258 to 420 s each on 16 vCPUs (AMD EPYC).", "melt and quench of the film with PET-MAD, 16 runs (129 atoms): 1,129 to 3,115 s each on 4 vCPUs (AMD EPYC, Intel Xeon).", "relaxation of the sheet on the film with PET-MAD and D3, 16 runs (165 atoms): 224 to 1,116 s each on 4 vCPUs (AMD EPYC, Intel Xeon).", "r²SCAN+rVV10 relaxation of the stack in our DFT code, 16 runs (165 atoms): 97 to 572 s each on 16 vCPUs (AMD EPYC, Intel Xeon)."]}